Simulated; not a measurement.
{"formula": "CdZnS2", "space_group": "P-4m2", "property": "surface energy and band edges", "of": {"face": "(0 0 1)", "termination": "half a plane of Zn, with S at 1.28 Å beneath it as cut"}, "method": {"name": "r²SCAN on a slab, with HSE06 for the band edges that are marked so", "program": "dft", "known_error": "In our tests on ten faces, ionisation energies were on average 0.4 eV off in HSE06 and 0.8 in r²SCAN, and up to 1.1 and 1.7 too low (MgO), and seven faces' affinities 0.3 and 0.4 eV off on average, and up to 0.9 and 1.2; the surface energy is untested."}, "notes": ["The cut leaves half of one plane on each side, and a face that ends in a whole plane can have very different values.", "The cut breaks 12.8 Zn–S (2.35 Å) bonds per nm², for the two new faces together.", "The slab is bare and stoichiometric. A learned potential (PET-OMat) chose its cut and starting positions, from which r²SCAN relaxed it, with its middle held. A reconstruction may have been missed.", "The remaining notes are on the crystal's structure and ground state.", "The gap in r²SCAN is typically 20 to 30% too narrow, by our tests."], "caution": "Some of these results are doubtful; see the notes after them.", "structure": {"cell": {"a": 3.955, "c": 5.705}, "sites": [["Cd", "1a", 0, 0, 0], ["Zn", "1c", 0.5, 0.5, 0.5], ["S", "2g", 0, 0.5, 0.276]], "relaxed_in": "r²SCAN", "starting_structure": "a calculated one from the Materials Project", "slab": {"atoms": 32, "thickness_A": 22.8, "surface_cell": {"a": 5.59, "b": 5.59, "gamma": 90.0}}}, "values": {"surface_energy_J_per_m2": 0.66, "ionisation_energy_eV": 5.94, "electron_affinity_eV": 4.02, "ionisation_energy_hse06_eV": 6.31, "electron_affinity_hse06_eV": 3.77, "gap_at_face_eV": 1.93, "tensile_surface_stress_averaged_over_directions_N_per_m": -0.4, "outer_atoms_move_out_from_slab_middle_A": {"Zn": -1.06}}, "ground_state": {"method": "r²SCAN", "program": "dft", "energy_above_hull_meV_per_atom": 20, "magnetic_order": "none"}, "notes_on_the_results": {"notes": ["Relaxing moves Zn atoms by up to 1.1 Å, so the values are of a face that has rearranged, and may no longer end as it was cut.", "Another cut of this face gives 0.74 J/m².", "The remaining notes are on the crystal's structure and ground state.", "Another structure of this formula, one built by analogy in space group I-42d, lies 12 meV per atom below the crystal."]}, "run_times": {"this_property": ["The learned potential PET-OMat, first guess at the structure, which DFT may not use (4 atoms): 9 s on 4 vCPUs (AMD EPYC).", "The learned potential PET-OMat, screening and relaxations of candidate slabs, 3 runs (at most 128 atoms): from 22 s (1 face) to 2.2 min (12 faces) on 16 vCPUs, summing to 3.0 min.", "r²SCAN relaxation in a fixed cell, 3 runs (9 k-points, cell with vacuum, 4 steps): from 28 s (28 atoms) to 50 s (24 atoms) on 4 vCPUs (Intel Xeon), summing to 2.1 min.", "r²SCAN relaxation in a fixed cell, 5 runs (cell with vacuum): from 5 s (16 atoms, 15 k-points, 3 steps) to 41 s (40 atoms, 9 k-points, 4 steps) on 16 vCPUs, summing to 97 s.", "r²SCAN single point, 15 runs: from 8 s (4 atoms, 168 k-points) to 78 s (24 atoms, 24 k-points, cell with vacuum) on 4 vCPUs (Intel Xeon), summing to 10 min.", "r²SCAN single point (40 atoms, 12 k-points, cell with vacuum): 10 s on 16 vCPUs (AMD EPYC).", "r²SCAN single point with band energies, 4 runs (cell with vacuum): from 16 s (24 atoms, 24 k-points, bands at 33 k-points) to 87 s (40 atoms, 12 k-points, bands at 22 k-points) on 16 vCPUs, summing to 2.8 min.", "r²SCAN single point with band energies, 2 runs (4 atoms, bands at 1 k-point): 7 s (108 k-points) and 7 s (72 k-points) on 4 vCPUs (Intel Xeon).", "HSE06 single point (4 atoms, 108 k-points): 9 s on 16 vCPUs (AMD EPYC).", "HSE06 single point, 4 runs (cell with vacuum): from 14 s (16 atoms, 12 k-points) to 2.2 min (28 atoms, 6 k-points) on 16 vCPUs, summing to 4.6 min.", "Together these used 4.1 vCPU-hours.", "These runs were for 4 cuts of its faces together."]}}